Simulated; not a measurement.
{"formula": "Ba3Cr2TaO9", "space_group": "Ama2", "property": "electric field gradients and quadrupole couplings", "method": {"name": "r²SCAN+U (U = 1 eV on Cr)", "program": "dft", "known_error": "In our tests on 74 crystals, none a known magnet or with a U, 83 quadrupole couplings lay typically 10% from the measured ones, but small ones can be far off, and in four salts with nearly degenerate d orbitals Fe's Mössbauer splittings were mostly 1.6 to 3 times too large."}, "notes": ["The gradients are for atoms at rest. Vzz is the tensor's principal value of largest size. A coupling is the size of eQVzz/h, for the isotope's tabulated quadrupole moment Q (Stone, IAEA, INDC(NDS)-0833, 2021). A site's number counts its element's sites in the structure's order.", "Spin–orbit coupling is left out, which can move the gradients at and beside Ta. In our tests it moved some heavy elements' by next to nothing, and Bi's in Bi₂Se₃ by over half.", "The gradients are those of the magnetic state, whose order, uneven filling of the orbitals or slight distortion can give a site a gradient or an asymmetry that the structure's symmetry forbids. Where it makes a site's atoms differ, the largest is given. An NQR line leaves out the hyperfine field of that order, which would split it.", "The remaining notes are on the crystal's structure and ground state.", "The crystal's structure is within 0.1 Å of space group P6_3/mmc.", "r²SCAN+U can choose the wrong magnetic order, or give one to a crystal that really has none.", "With a U, an order of the d orbitals can distort a crystal far more than it really does."], "caution": "The crystal's structure or ground state is in some doubt; see the notes after the results.", "values": {"sites": {"Ba1": {"Vzz_1e21_V_per_m2": -2.75, "asymmetry": 0.25, "isotope": "137Ba", "quadrupole_coupling_size_MHz": 15.7, "highest_NQR_line_MHz": 7.92}, "Ba2": {"Vzz_1e21_V_per_m2": 3.03, "asymmetry": 0.19, "isotope": "137Ba", "quadrupole_coupling_size_MHz": 17.3, "highest_NQR_line_MHz": 8.69}, "Cr": {"Vzz_1e21_V_per_m2": -4.86, "asymmetry": 0.28, "isotope": "53Cr", "quadrupole_coupling_size_MHz": 17.6, "highest_NQR_line_MHz": 8.92}, "Ta": {"Vzz_1e21_V_per_m2": 4.19, "asymmetry": 0.43, "isotope": "181Ta", "quadrupole_coupling_size_MHz": 321, "highest_NQR_line_MHz": 67.6}, "O1": {"Vzz_1e21_V_per_m2": -4.67, "asymmetry": 0.17, "Vzz_axis": "at 87° to its shortest bond (to Cr)", "isotope": "17O", "quadrupole_coupling_size_MHz": 2.89, "highest_NQR_line_MHz": 0.861}, "O2": {"Vzz_1e21_V_per_m2": 0.99, "asymmetry": 0.55, "Vzz_axis": "along a", "isotope": "17O", "quadrupole_coupling_size_MHz": 0.614, "highest_NQR_line_MHz": 0.175}, "O3": {"Vzz_1e21_V_per_m2": -4.48, "asymmetry": 0.17, "Vzz_axis": "along c", "isotope": "17O", "quadrupole_coupling_size_MHz": 2.77, "highest_NQR_line_MHz": 0.827}, "O4": {"Vzz_1e21_V_per_m2": 3.4, "asymmetry": 0.15, "Vzz_axis": "along its bonds to Cr and Ta", "isotope": "17O", "quadrupole_coupling_size_MHz": 2.11, "highest_NQR_line_MHz": 0.629}, "O5": {"Vzz_1e21_V_per_m2": 3.28, "asymmetry": 0.48, "Vzz_axis": "along its bonds to Cr and Ta", "isotope": "17O", "quadrupole_coupling_size_MHz": 2.03, "highest_NQR_line_MHz": 0.585}, "O6": {"Vzz_1e21_V_per_m2": 3.35, "asymmetry": 0.17, "Vzz_axis": "along its bonds to Cr and Ta", "isotope": "17O", "quadrupole_coupling_size_MHz": 2.07, "highest_NQR_line_MHz": 0.618}}}, "structure": {"cell": {"a": 14.053, "b": 9.918, "c": 5.709}, "sites": [["Ba", "4b", 0.25, 0.0013, 0], ["Ba", "8c", 0.0973, 0.1668, 0.4973], ["Cr", "8c", 0.1584, 0.3341, 0.9995], ["Ta", "4a", 0, 0, 0.9986], ["O", "4b", 0.25, 0.2592, 0.2201], ["O", "4b", 0.25, 0.2621, 0.7822], ["O", "4b", 0.25, 0.4814, 0.997], ["O", "8c", 0.0808, 0.1648, 0.9961], ["O", "8c", 0.0807, 0.4169, 0.2464], ["O", "8c", 0.0808, 0.4177, 0.7435]], "relaxed_in": "r²SCAN+U (U = 1 eV on Cr)", "starting_structure": "a guess, made by putting other elements into another crystal's structure, and relaxing or resizing it with learned potentials"}, "ground_state": {"method": "r²SCAN+U", "program": "dft", "energy_above_hull_meV_per_atom": 13, "magnetic_order": "antiferromagnetic"}, "notes_on_the_results": {"notes": ["By Löwdin's projections, O1's p orbital along the axis of Vzz holds 1.72 electrons, and the two across it 1.61 each on average; O3's p orbital along the axis of Vzz holds 1.71 electrons, and the two across it 1.61 each on average; O4's p orbital along the axis of Vzz holds 1.61 electrons, and the two across it 1.69 each on average. These counts move charge from anions to cations, so they compare only between sites with like neighbours, and to about 0.03 electron. In our tests an imbalance of under 0.2 electron followed the gradient poorly.", "The remaining notes are on the crystal's structure and ground state.", "The crystal's relaxation began in space group P6_3/mmc with 30 atoms in the primitive cell, and didn't keep that symmetry.", "The electrons with a U may settle in several states, and this is the lowest that a search found in this cell.", "In our tests on oxides of tetravalent or pentavalent Cr, so narrow a gap in r²SCAN with a U was typically a quarter of HSE06's. So it may be several times too narrow, though the only one that we could set against measurement was too wide."]}, "run_times": {"this_property": ["r²SCAN+U single point with electric field gradients (30 atoms, 147 k-points, spin-polarised): 2.4 min on 16 vCPUs (AMD EPYC).", "r²SCAN+U single point (30 atoms, 147 k-points, spin-polarised): 2.3 min on 16 vCPUs (AMD EPYC).", "Together these used 74 vCPU-minutes."]}}